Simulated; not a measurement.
{"series": "Ions by the loss of Cl from NbCl5L (L neutral), in the gas", "what_changes": "the ligand L", "about": "These values are gathered from the members' own records, and the series may have further members that aren't given here. A pair of members is compared in the methods that have both. The methods disagree on it if two put it in opposite orders, each by more than any stated margin, and it's otherwise too close to tell if one is within that margin. Signs are counted likewise. A percentage is null where the mean size is within the margin. Agreement between methods doesn't show that they're right.", "quantities": [{"quantity": "the threshold at 0 K of dissociative attachment, with the electron on what is lost, in eV"}, {"quantity": "the threshold at 0 K of dissociative ionisation, in eV", "methods_and_checks": ["A threshold is the least energy that an electron has to bring for the parts at rest, with no barrier or resonance calculated, and a negative one means that the step gives out energy. Single points in PySCF, in a triple-zeta basis with diffuse functions (quadruple zeta for CCSD(T)), on ωB97X-D3(BJ) structures, with a shared spin–orbit shift and, unless the value is vertical, zero-point energy. A member may never have been made. Each ion has the lowest form that any start reached. Other isomers weren't searched for, and may lie lower. The check that follows covers only the members that are marked as within it. On 16 measured thresholds of dissociative ionisation (of halomethanes, three hydrides and three carbonyls), ωB97M-V is off by a mean of 0.25 eV (2.1%), which passes the limit of 3% that was set beforehand, as do its trends."], "members": [{"member": "e⁻ + NbCl5(C2H4) → NbCl4(C2H4)⁺ + Cl + 2 e⁻ (L = C2H4, ethylene)", "ωB97M-V": 10.46, "PBE0-D3(BJ)": 10.42, "r²SCAN-D4": 10.48, "B2GP-PLYP-D3(BJ)": 10.43}, {"member": "e⁻ + NbCl5(CO) → NbCl4(CO)⁺ + Cl + 2 e⁻ (L = CO, carbonyl)", "ωB97M-V": 10.62, "PBE0-D3(BJ)": 10.62, "r²SCAN-D4": 10.67, "B2GP-PLYP-D3(BJ)": 10.58}, {"member": "e⁻ + NbCl5(PH3) → NbCl4(PH3)⁺ + Cl + 2 e⁻ (L = PH3, phosphine)", "ωB97M-V": 10.36, "PBE0-D3(BJ)": 10.31, "r²SCAN-D4": 10.35, "B2GP-PLYP-D3(BJ)": 10.32, "CCSD(T)": 10.33}, {"member": "e⁻ + NbCl5(AsH3) → NbCl4(AsH3)⁺ + Cl + 2 e⁻ (L = AsH3, arsine)", "ωB97M-V": 10.37, "PBE0-D3(BJ)": 10.33, "r²SCAN-D4": 10.37, "B2GP-PLYP-D3(BJ)": 10.34, "CCSD(T)": 10.34}, {"member": "e⁻ + NbCl5(NH3) → NbCl4(NH3)⁺ + Cl + 2 e⁻ (L = NH3, ammine)", "ωB97M-V": 10.31, "PBE0-D3(BJ)": 10.28, "r²SCAN-D4": 10.33, "B2GP-PLYP-D3(BJ)": 10.28, "CCSD(T)": 10.3}, {"member": "e⁻ + NbCl5(NHMe2) → NbCl4(NHMe2)⁺ + Cl + 2 e⁻ (L = NHMe2, dimethylamine)", "ωB97M-V": 10.13, "PBE0-D3(BJ)": 10.08, "r²SCAN-D4": 10.14, "B2GP-PLYP-D3(BJ)": 10.09}, {"member": "e⁻ + NbCl5(NMe3) → NbCl4(NMe3)⁺ + Cl + 2 e⁻ (L = NMe3, trimethylamine)", "ωB97M-V": 9.91, "PBE0-D3(BJ)": 9.86, "r²SCAN-D4": 9.93, "B2GP-PLYP-D3(BJ)": 9.86}, {"member": "e⁻ + NbCl5(py) → NbCl4(py)⁺ + Cl + 2 e⁻ (L = py, pyridine)", "ωB97M-V": 10.03, "PBE0-D3(BJ)": 9.97, "r²SCAN-D4": 10.04, "B2GP-PLYP-D3(BJ)": 10.0}, {"member": "e⁻ + NbCl5(NCMe) → NbCl4(NCMe)⁺ + Cl + 2 e⁻ (L = NCMe, acetonitrile)", "ωB97M-V": 9.91, "PBE0-D3(BJ)": 9.88, "r²SCAN-D4": 9.93, "B2GP-PLYP-D3(BJ)": 9.91}, {"member": "e⁻ + NbCl5(OH2) → NbCl4(OH2)⁺ + Cl + 2 e⁻ (L = OH2, aqua)", "ωB97M-V": 10.34, "PBE0-D3(BJ)": 10.32, "r²SCAN-D4": 10.38, "B2GP-PLYP-D3(BJ)": 10.31, "CCSD(T)": 10.33}, {"member": "e⁻ + NbCl5(OMe2) → NbCl4(OMe2)⁺ + Cl + 2 e⁻ (L = OMe2, dimethyl ether)", "ωB97M-V": 10.18, "PBE0-D3(BJ)": 10.13, "r²SCAN-D4": 10.19, "B2GP-PLYP-D3(BJ)": 10.13}, {"member": "e⁻ + NbCl5(thf) → NbCl4(thf)⁺ + Cl + 2 e⁻ (L = thf, tetrahydrofuran)", "ωB97M-V": 10.0, "PBE0-D3(BJ)": 9.96, "r²SCAN-D4": 10.0, "B2GP-PLYP-D3(BJ)": 9.97}, {"member": "e⁻ + NbCl5(SMe2) → NbCl4(SMe2)⁺ + Cl + 2 e⁻ (L = SMe2, dimethyl sulfide)", "ωB97M-V": 10.13, "PBE0-D3(BJ)": 10.06, "r²SCAN-D4": 10.11, "B2GP-PLYP-D3(BJ)": 10.09}], "agreement": {"margin": 0.05, "all methods": {"on_each_member's_sign": {"agree": 13, "disagree": 0}, "on_each_pair's_order": {"agree": 67, "disagree": 0, "too_close_to_tell": 11}}, "PBE0-D3(BJ) against ωB97M-V": {"on_each_member's_sign": {"agree": 13, "disagree": 0}, "on_each_pair's_order": {"agree": 67, "disagree": 0, "too_close_to_tell": 11}, "mean_difference": -0.0408, "mean_absolute_difference_in_changes_between_members_as_percent_of_their_mean_size": 7.8}, "r²SCAN-D4 against ωB97M-V": {"on_each_member's_sign": {"agree": 13, "disagree": 0}, "on_each_pair's_order": {"agree": 67, "disagree": 0, "too_close_to_tell": 11}, "mean_difference": 0.0131, "mean_absolute_difference_as_percent_of_the_mean_size": 0.2, "mean_absolute_difference_in_changes_between_members_as_percent_of_their_mean_size": 8.3}, "B2GP-PLYP-D3(BJ) against ωB97M-V": {"on_each_member's_sign": {"agree": 13, "disagree": 0}, "on_each_pair's_order": {"agree": 68, "disagree": 0, "too_close_to_tell": 10}, "mean_difference": -0.0338, "mean_absolute_difference_as_percent_of_the_mean_size": 0.3, "mean_absolute_difference_in_changes_between_members_as_percent_of_their_mean_size": 5.0}, "CCSD(T) against ωB97M-V": {"on_each_member's_sign": {"agree": 4, "disagree": 0}, "on_each_pair's_order": {"agree": 0, "disagree": 0, "too_close_to_tell": 6}, "mean_difference": -0.02, "mean_absolute_difference_as_percent_of_the_mean_size": 0.2, "mean_absolute_difference_in_changes_between_members_as_percent_of_their_mean_size": null}}}, {"quantity": "the threshold at 0 K of dissociative attachment, with the electron on what remains, in eV"}]}